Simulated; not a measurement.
{"formula": "Cu3Ag", "space_group": "C2/m", "property": "plasma frequency and Fermi velocity", "method": {"name": "r²SCAN", "program": "The DFT code and BoltzTraP2 26.3.1", "known_error": "In our tests on 28 metals, its plasma frequencies missed the measured ones by 13% in the median and were mostly too high, most of all in the magnets Fe and FeSn, at 1.7 and 2.6 times the measured."}, "notes": ["BoltzTraP2 interpolated the bands from 12461 irreducible k-points. The sums over the Fermi surface are at 300 K, without spin–orbit coupling. The plasma frequency is Drude's, unscreened. All electrons are taken to have one mean free path λ, which isn't calculated. Correlations that make electrons heavier are left out."], "caution": "The crystal's structure or ground state is in some doubt; see the notes after the results.", "structure": {"cell": {"a": 17.154, "b": 2.679, "c": 4.536, "beta": 93.61}, "sites": [["Cu", "4i", 0.054, 0, 0.1942], ["Cu", "4i", 0.1857, 0, 0.564], ["Cu", "4i", 0.4381, 0, 0.3256], ["Ag", "4i", 0.319, 0, 0.9313]], "relaxed_in": "r²SCAN", "starting_structure": "a calculated one from the Open Quantum Materials Database"}, "values": {"plasma_frequency_eV": 8.3, "rms_fermi_velocity_1e5_m_per_s": 11.1, "resistivity_times_mean_free_path_1e-16_ohm_m2": 8.12, "lowest_plasma_frequency_eV": 8.23, "highest_plasma_frequency_eV": 8.42, "resistivity_times_mean_free_path_along_best_axis_1e-16_ohm_m2": 7.99, "resistivity_times_mean_free_path_along_worst_axis_1e-16_ohm_m2": 8.34}, "ground_state": {"method": "r²SCAN", "program": "dft", "energy_above_hull_meV_per_atom": 103, "magnetic_order": "none"}, "notes_on_the_results": {"notes": ["The plasma frequency is 8.42 eV at 32° from the normal to the ab plane, 8.26 along b and 8.23 at 17° from [10−1], with a root mean square of 8.30. On their own k-mesh, these sums have 0.28 states per eV and atom at the Fermi level.", "The resistivity times λ is 7.99 × 10⁻¹⁶ Ω m² at 30° from [101], 8.05 along b and 8.34 at 31° from [10−1], with a harmonic mean of 8.12.", "The remaining notes are on the crystal's structure and ground state.", "Another structure of this formula, one from OQMD in space group P4/nmm, lies 45 meV per atom below the crystal."]}, "run_times": {"this_property": ["r²SCAN single point with band energies, 26 runs (8 atoms, 450 k-points): from 10 s (bands at 221 k-points) to 30 s (bands at 959 k-points) on 16 vCPUs, summing to 6.8 min.", "BoltzTraP2, band interpolation and Boltzmann transport, 3 runs (8 atoms, 7 bands): from 9 s (520 irreducible k-points) to 13 s (1,530 irreducible k-points) on 4 vCPUs (AMD EPYC), summing to 32 s.", "BoltzTraP2, band interpolation and Boltzmann transport, 2 runs (8 atoms, 7 bands): 39 s (4,225 irreducible k-points) and 6.9 min (12,461 irreducible k-points) on 32 vCPUs.", "Together these used 5.9 vCPU-hours."]}}